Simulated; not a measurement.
{"formula": "ScCuZn3", "space_group": "P2_1/m", "property": "optical response and colour of a metal", "method": {"name": "r²SCAN", "program": "dft", "known_error": "In our tests on 21 metals, its reflectance near 633 nm missed the measured one by 4 percentage points in the median, but by 19 to 28 in copper, TiN and AuAl₂, and in an earlier test by 38 in VN."}, "notes": ["The spectrum is that of independent particles, without local fields or spin–orbit coupling. The free electrons' damping isn't calculated, but taken as 0.1 eV. The transitions between bands are smeared by 0.1 eV, and their lifetimes, which would smooth peaks and dips, are left out.", "A reflectance is a flat surface's at normal incidence, and the colour is that of its mirror reflection in daylight. They and ε are means over polarisations. The film is free-standing and has that mean ε, and the sunlight is AM1.5G. The sphere is far smaller than the wavelength, and a value for a range is a mean over photon energy. The dip is the lowest clear local minimum from 390 to 750 nm, and its place is only rough.", "r²SCAN puts the filled d bands of Cu too high, so any transitions from them begin too low, in a true metal by some tenths of an eV.", "The lowest plasmon is taken as the first energy at which ε₁ rises through zero with an ε₂ under 2, or under 5 if that zero is sharp. The strongest peak of energy loss can lie far higher. Over 8 eV ε₁ often grazes zero, so the plasmon can be many eV wide, and another zero could have counted. Its energy hasn't been tested against measurement."], "caution": "The crystal's structure or ground state is in some doubt; see the notes after the results.", "values": {"unscreened_plasma_energy_of_free_electrons_eV": 4.61, "least_unscreened_plasma_energy_over_polarisations_eV": 3.65, "polarisation_of_plasmon_and_onset": "in the direction in which the crystal conducts best", "lowest_plasmon_eV": 13.16, "interband_onset_eV": null, "reflectance_percent": {"450 nm": 46, "550 nm": 54, "633 nm": 61, "650 nm": 63}, "permittivity_at_633_nm": {"ε1": -7.7, "ε2": 15}, "dip_in_reflectance": {"wavelength_nm": 450, "reflectance_percent": 46}, "interband_ε2": {"0.5 eV": 77, "0.75 eV": 49, "1 eV": 43, "1.25 eV": 34, "1.5 eV": 25, "2 eV": 14, "3 eV": 13, "5 eV": 9.8}, "plasmonic_quality_−ε1/ε2_at_633_nm": 0.52, "colour_CIELAB": {"L*": 79, "a*": 3, "b*": 8, "C*": 9}, "sunlight_absorbed_by_an_opaque_piece_percent": 37, "daylight_through_a_10_nm_film_percent": 32, "width_of_hyperbolic_range_eV": 0.0, "absorption_of_a_small_sphere_in_water_um2_per_um3": {"400 to 700 nm": 19, "700 to 1350 nm": 4.8}, "mean_interband_ε2_from_800_to_2500_nm": 42}, "structure": {"cell": {"a": 6.663, "b": 4.132, "c": 5.822, "beta": 108.15}, "sites": [["Sc", "2e", 0.2097, 0.25, 0.1708], ["Cu", "2e", 0.4431, 0.25, 0.8115], ["Zn", "2e", 0.03, 0.25, 0.6438], ["Zn", "2e", 0.6233, 0.25, 0.4932], ["Zn", "2e", 0.7739, 0.25, 0.1571]], "relaxed_in": "r²SCAN", "starting_structure": "a calculated one from the Alexandria database"}, "ground_state": {"method": "r²SCAN", "program": "dft", "energy_above_hull_meV_per_atom": 57, "magnetic_order": "none"}, "notes_on_the_results": {"notes": ["The free electrons' plasma energy is 4.61 eV (5.2 along b, 4.8 at 6° from c and 3.6 nearly perpendicular to the bc plane). The plasmon is given for light polarised in the direction in which the crystal conducts best. That polarisation's ε₁ first rises through zero at 2.37 eV, but with an ε₂ of 11 that is too damped to count as a plasmon. The lowest zero that is sharp, or has little loss, is the plasmon at 13.16 eV.", "For light polarised in the direction in which the crystal conducts best, the ε₂ of the transitions between bands is already over 1 at 0.3 eV, the lowest energy that is looked at, so no onset is given. A clear window, in which it stays under 1 just above the plasmon, is looked for only where the plasmon lies under 5 eV.", "At 633 nm, by axis, ε is −12 + 13i at 9° from a, −7.4 + 18i nearly perpendicular to the ab plane and −3.9 + 13i along b. Depending on the polarisation, the reflectance runs from 54 to 69%, a contrast of 15 points.", "The absorption of a small sphere of it in water has no strong, clear peak between 0.5 and 5 eV, but rises to 53 μm² per μm³ by 5 eV. The sphere's plasmon needs ε₁ near −3.5 and a small ε₂.", "From 2.38 eV to 3.76 eV, ε₁ is negative for one polarisation and positive for another. But to count as hyperbolic it has to be larger in size than ε₂ in both, and no such range is 0.05 eV wide. Within that stretch it comes nearest at 2.60 eV, where ε is −5.1 + 13i at 4° from c and 3.4 + 12i along b.", "The remaining notes are on the crystal's structure and ground state.", "The crystal's relaxation moved far from the starting structure."]}, "run_times": {"this_property": ["r²SCAN single point with independent-particle optics (10 atoms, 420 k-points, 210-point k-mesh for the optics, 125 bands, k·p interpolation between the k-points): 33 s on 16 vCPUs (AMD EPYC)."]}}